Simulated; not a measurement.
{"formula": "BiScV2O8", "space_group": "P-3m1", "property": "Seebeck coefficient against doping and temperature", "of": {"carriers": "holes"}, "method": {"name": "Boltzmann equation at a constant relaxation time, on r²SCAN's bands with spin–orbit coupling", "program": "The DFT code and BoltzTraP2 26.3.1", "known_error": "In our only tests with gaps over 1 eV in r²SCAN, on three oxides and TiCoSb, whose gaps reach 2.2 eV, it fell short of all 14 measured coefficients, typically by a third."}, "notes": ["BoltzTraP2 interpolated the bands from 127 k-points that symmetry leaves distinct, and misses further points near the edges by about 1 meV.", "Each mass is that of one parabolic band with as many holes and the same conductivity or Seebeck coefficient.", "The values without an axis are for grains of all orientations side by side.", "While one sign of carrier conducts, the coefficient depends on how the relaxation time changes with energy, and not on its length. The second set of values has scattering in proportion to the density of states, which in doped crystals missed measurements by more, nearly always falling short, and sometimes had the wrong sign.", "Doping only moves the Fermi level in the static crystal's bands, which is crude at 10²¹ per cm³. Phonon drag and polarons are left out, and whether the crystal can be so doped or so heated isn't calculated.", "The remaining notes are on the crystal's structure and ground state.", "With spin–orbit coupling a gap in r²SCAN is usually too narrow, so it needn't be nearer the real one than the gap without."], "caution": "Some of these results are doubtful; see the notes after them.", "values": {"net_doping_per_cm3": [1e+18, 1e+19, 1e+20, 1e+21], "seebeck_coefficient_microvolt_per_K": {"300 K": [660, 462, 269, 102], "600 K": [741, 542, 345, 153], "900 K": [774, 576, 377, 179]}, "seebeck_coefficient_with_scattering_by_density_of_states_microvolt_per_K": {"300 K": [598, 401, 213, 91], "600 K": [715, 517, 323, 154], "900 K": [765, 567, 370, 180]}, "seebeck_coefficient_by_axis_microvolt_per_K": {"a": {"300 K": [625, 427, 232, 61], "600 K": [694, 496, 299, 109], "900 K": [742, 544, 347, 161]}, "c": {"300 K": [670, 472, 279, 110], "600 K": [750, 551, 354, 159], "900 K": [779, 580, 382, 181]}}, "conductivity_over_relaxation_time_1e18_per_ohm_m_s": {"300 K": [0.017, 0.17, 1.6, 15], "600 K": [0.015, 0.15, 1.5, 14], "900 K": [0.014, 0.14, 1.4, 14]}, "conductivity_over_relaxation_time_by_axis_1e18_per_ohm_m_s": {"a": {"300 K": [0.0056, 0.056, 0.53, 3.3], "600 K": [0.0036, 0.036, 0.35, 2.6], "900 K": [0.0028, 0.028, 0.27, 2.3]}, "c": {"300 K": [0.039, 0.39, 3.9, 38], "600 K": [0.038, 0.38, 3.8, 38], "900 K": [0.037, 0.37, 3.7, 37]}}, "fermi_level_below_the_valence_band_top_eV": {"300 K": [-0.13, -0.07, -0.01, 0.09], "600 K": [-0.32, -0.2, -0.08, 0.07], "900 K": [-0.53, -0.35, -0.17, 0.04]}, "conductivity_mass_in_electron_masses": {"300 K": [1.7, 1.7, 1.7, 1.9], "600 K": [1.9, 1.9, 1.9, 1.9], "900 K": [2.0, 2.0, 2.0, 2.1]}, "seebeck_mass_in_electron_masses": {"300 K": [3.6, 3.6, 3.7, 3.7], "600 K": [3.4, 3.4, 3.4, 3.1], "900 K": [2.9, 2.9, 2.9, 2.7]}, "highest_power_factor_over_relaxation_time_1e10_W_per_m_K2_s": {"300 K": 17, "600 K": 34, "900 K": 44}, "doping_at_that_power_factor_per_cm3": {"300 K": 5e+20, "600 K": 8e+20, "900 K": 1e+21}, "seebeck_coefficient_at_that_power_factor_microvolt_per_K": {"300 K": 143, "600 K": 169, "900 K": 179}, "gap_of_these_bands_eV": 2.53}, "structure": {"cell": {"a": 5.624, "c": 6.443}, "sites": [["Bi", "1a", 0, 0, 0], ["Sc", "1b", 0, 0, 0.5], ["V", "2d", "1/3", "2/3", 0.2072], ["O", "2d", "1/3", "2/3", 0.9558], ["O", "6i", 0.1615, 0.8385, 0.2845]], "relaxed_in": "r²SCAN", "starting_structure": "a calculated one from the Alexandria database"}, "ground_state": {"method": "r²SCAN", "program": "dft", "energy_above_hull_meV_per_atom": 84, "magnetic_order": "none"}, "notes_on_the_results": {"notes": ["The bands have a gap of 2.53 eV, against a gap of 3.04 eV without spin–orbit coupling.", "Within 0.3 eV of their top, the valence bands have maxima at H (2 valleys). Valleys with a barrier of under 15 meV between them count as one.", "The highest power factor is sought among the dopings of 10¹⁷ to 10²¹ per cm³ that give the coefficient the carriers' own sign, and leave the Fermi level within 0.5 eV of the gap. At 900 K it is still rising at one of those limits.", "The remaining notes are on the crystal's structure and ground state.", "Without spin–orbit coupling, a wide gap in r²SCAN of an oxide of Bi is typically within about 10% of the measured edge of absorption."]}, "run_times": {"this_property": ["r²SCAN+SOC single point with band energies, 2 runs (12 atoms, 4×4×4 k-mesh): 12 s (bands at 38 k-points) and 33 s (bands at 129 k-points) on 16 vCPUs (Intel Xeon).", "BoltzTraP2, band interpolation and Boltzmann transport (12 atoms, 11 bands, 127 irreducible k-points): 4 s on 4 vCPUs (AMD EPYC).", "BoltzTraP2, band interpolation and search for valleys (12 atoms, 11 bands, 127 irreducible k-points): 3 s on 4 vCPUs (AMD EPYC).", "Together these used 12 vCPU-minutes."]}}